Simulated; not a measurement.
{"formula": "Tl2SbF5", "space_group": "Cmcm", "property": "relaxed structure and formation energy", "method": {"name": "r²SCAN+rVV10", "program": "our DFT code", "known_error": "On layered crystals in our tests, it missed measured formation enthalpies by 0.08 eV per atom and volumes by 1.9% on average; but in 131 F-rich crystals, r²SCAN+rVV10, mostly without a U, made every volume smaller than the measured one, by 6% on average. Its competing phases and elements may have used any of our builds. Put on one zero, their energies agreed within 0.13 meV per atom in nine of ten, but about one magnetic run in fifty ended in another state."}, "notes": ["A learned potential took the relaxation's first steps, and DFT finished it. No distortion of lower symmetry was looked for, except any that an order of spins or orbitals brings, so the crystal may be unstable against one.", "The values with spin–orbit coupling rest on a further run, with no atom moved. All the others leave it out. In our tests on six compounds, our DFT code and VASP differed by 0.01 eV per atom on average in the coupling's effect on the formation energy.", "The hull is built from a list of measured and predicted phases of these elements, in the same method. Most of those were relaxed by a learned potential and then loosely by DFT, which in a few left the potential's cell as it was.", "Without spin–orbit coupling, which lowers free atoms of Tl, Pb, Bi and Po, the cohesive energy is too high.", "A label such as Tl1 counts that element's sites, in the structure's order.", "The formation energy is relative to hcp Tl, rhombohedral Sb and F₂ molecules.", "Our list of phases has no other structure of this formula, so none was compared.", "The relaxed crystal is itself among the listed phases, one from the Materials Project.", "Without spin–orbit coupling, the gap in r²SCAN+rVV10 of a halide of Tl or Pb is typically about 10% too narrow.", "With spin–orbit coupling a gap in r²SCAN+rVV10 is usually too narrow, so it needn't be nearer the real one than the gap without."], "structure": {"cell": {"a": 6.388, "b": 13.407, "c": 6.68}, "sites": [["Tl", "4c", 0, 0.0623, 0.25], ["Tl", "4c", 0, 0.7449, 0.25], ["Sb", "4c", 0, 0.4111, 0.25], ["F", "4c", 0, 0.2639, 0.25], ["F", "16h", 0.2294, 0.38, 0.0359]], "relaxed_in": "r²SCAN+rVV10", "before_relaxation": {"source": "a calculated one from the Materials Project", "space_group": "Cmcm", "cell": {"a": 6.434, "b": 13.816, "c": 6.665}, "sites": [["Tl", "4c", 0, 0.0665, 0.25], ["Tl", "4c", 0, 0.7472, 0.25], ["Sb", "4c", 0, 0.4085, 0.25], ["F", "4c", 0, 0.2655, 0.25], ["F", "16h", 0.2274, 0.3787, 0.0352]]}}, "values": {"formation_energy_eV_per_atom": -2.266, "energy_above_hull_meV_per_atom": 0, "cohesive_energy_eV_per_atom": 3.76, "band_gap_eV": 3.74, "gap_is_direct": false, "least_direct_gap_eV": 3.78, "density_g_per_cm3": 7.26, "volume_Å3_per_atom": 17.88, "magnetic_order": "none", "formation_energy_with_spin_orbit_eV_per_atom": -2.21, "band_gap_with_spin_orbit_eV": 3.59, "least_direct_gap_with_spin_orbit_eV": 3.61, "dimensions_of_bonding": 2, "is_polar": false, "nearest_neighbours_Å": {"Sb–F": 1.97, "Tl–F": 2.69}, "neighbours": {"Tl1": "5 F (4 at 2.69 and 1 at 2.70 Å)", "Tl2": "12 F at 2.88 to 3.34 Å [distorted TlF₁₂ cuboctahedron]", "Sb": "5 F (1 at 1.97 and 4 at 2.09 Å)", "F1": "1 Sb at 1.97 Å and 5 Tl (1 at 2.70, 2 at 3.20 and 2 at 3.34 Å)", "F2": "1 Sb at 2.09 Å and 3 Tl (1 at 2.69, 1 at 2.88 and 1 at 2.93 Å)"}, "shortest_distances_of_other_pairs_Å": {"Tl–Tl": 3.73, "Tl–Sb": 3.78}, "lowest_mixture_of_other_formulas": [{"formula": "TlSbF4", "space_group": "P2_1/c", "share_of_atoms": 0.75, "formation_energy_eV_per_atom": -2.36, "structure_is_from": "the Materials Project"}, {"formula": "TlF", "space_group": "Pbcm", "share_of_atoms": 0.25, "formation_energy_eV_per_atom": -1.889, "structure_is_from": "the Materials Project"}], "energy_above_that_mixture_meV_per_atom": -23}, "notes_on_the_results": {"notes": ["Through its 5 F, Tl1 shares faces with 4 Tl, and corners with 5 Sb. Through its 12 F, Tl2 shares faces with 8 Tl and 4 Sb, and corners with 4 Tl. Through its 5 F, Sb shares faces with 4 Tl, and corners with 5 Tl.", "The strongest bonds, judged by their lengths, form layers, and the shortest contact between those is F–F at 3.25 Å.", "No moments survive from a start with parallel spins.", "The band gap is indirect, from Γ to the zone-boundary point k = (0, 1, 0). The least direct gap lies at Γ. Here k is in the reciprocal axes of the conventional cell."]}, "run_times": {"relaxation_and_ground_state": ["The learned potential PET-MAD, first guess at the structure, which DFT may not use (16 atoms): 12 s on 4 vCPUs (AMD EPYC).", "Our DFT code, r²SCAN+rVV10 single point, 2 runs (16 atoms): 5 s (3×3×3 k-mesh) and 14 s (36 k-points, spin-polarised) on 4 vCPUs.", "Our DFT code, r²SCAN+rVV10 relaxation, 2 runs (16 atoms): 7 s (36 k-points, 9 steps) and 8 s (144 k-points, 2 steps) on 16 vCPUs (AMD EPYC).", "Our DFT code, r²SCAN+rVV10 single point with band energies, 2 runs (16 atoms, 36 k-points): 8 s (bands at 16 k-points) and 14 s (bands at 62 k-points) on 4 vCPUs (Intel Xeon 6975P-C).", "Our DFT code, r²SCAN+rVV10+SOC single point with band energies (16 atoms, 3×3×3 k-mesh, bands at 11 k-points): 19 s on 4 vCPUs (Intel Xeon 6975P-C).", "Our DFT code, r²SCAN+rVV10+SOC single point with band energies (16 atoms, 3×3×3 k-mesh, with a search for the band edges over many further k-points): 3 s on one H100 GPU.", "Together these used 8.8 vCPU-minutes and 3 s of an H100."]}}